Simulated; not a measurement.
{"formula": "MgRh", "space_group": "Pm-3m", "property": "surface energy and work function", "of": {"face": "(1 0 0)", "terminations": ["Mg, with Rh at 1.54 Å beneath it as cut", "Rh, with Mg at 1.55 Å beneath it as cut"]}, "method": {"name": "r²SCAN on a slab", "program": "dft", "known_error": "In our r²SCAN tests, work functions were 0.2 eV too low on average and up to 0.7 (37 faces of 16 crystals), and five elements' mean surface energies within 21% of measurement; compounds' are untested."}, "notes": ["The surface stress is rough: in our test on one face of a metal, it went from 0.8 to 1.9 N/m with the mesh and the thickness.", "The cut breaks 41.9 Mg–Rh (2.68 Å), 10.5 Mg–Mg (3.09 Å) and 10.5 Rh–Rh (3.09 Å) bonds per nm², for the two new faces together.", "The slab's two sides differ, so its energy and stress are their means, and any pair of numbers is in the order of the terminations.", "The slab is bare and stoichiometric. A learned potential (PET-OMat) chose its cut and starting positions, from which r²SCAN relaxed it, with its middle held. A reconstruction may have been missed, and no other thickness was tried."], "structure": {"cell": {"a": 3.09}, "sites": [["Mg", "1a", 0, 0, 0], ["Rh", "1b", 0.5, 0.5, 0.5]], "relaxed_in": "r²SCAN", "starting_structure": "a measured one from the Crystallography Open Database", "slab": {"atoms": 10, "thickness_A": 15.5, "surface_cell": {"a": 3.09, "b": 3.09, "gamma": 90.0}}}, "values": {"mean_surface_energy_J_per_m2": 1.91, "work_function_eV": [3.08, 4.37], "mean_tensile_surface_stress_averaged_over_directions_N_per_m": 1.0, "outer_atoms_move_out_from_slab_middle_A": [{"Mg": -0.07}, {"Rh": -0.15}]}, "ground_state": {"method": "r²SCAN", "program": "dft", "energy_above_hull_meV_per_atom": 0, "magnetic_order": "none"}, "run_times": {"this_property": ["The learned potential PET-OMat, first guess at the structure, which DFT may not use (2 atoms): 12 s on 4 vCPUs (AMD EPYC).", "The learned potential PET-OMat, screening and relaxations of candidate slabs, 3 runs (at most 112 atoms): from 29 s (1 face) to 53 s (7 faces) on 16 vCPUs (AMD EPYC), summing to 2.0 min.", "r²SCAN relaxation in a fixed cell (14 atoms, 108 k-points, cell with vacuum, 5 steps): 43 s on 4 vCPUs (Intel Xeon 6975P-C).", "r²SCAN relaxation in a fixed cell, 3 runs (cell with vacuum): from 11 s (10 atoms, 144 k-points, 4 steps) to 74 s (36 atoms, 45 k-points, 6 steps) on 16 vCPUs (AMD EPYC), summing to 1.8 min.", "r²SCAN single point, 3 runs (cell with vacuum): from 16 s (18 atoms, 169 k-points) to 59 s (36 atoms, 104 k-points) on 16 vCPUs, summing to 2.0 min.", "r²SCAN single point, 5 runs: from 11 s (2 atoms, 6,804 k-points) to 52 s (4 atoms, 3,848 k-points) on 4 vCPUs, summing to 2.1 min.", "Together these used 1.7 vCPU-hours.", "These runs were for 4 cuts of its faces together."]}}